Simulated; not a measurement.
{"formula": "AgMnOSe", "space_group": "P4/nmm", "property": "magnetic ground state among collinear orders", "method": {"name": "r²SCAN", "program": "dft", "known_error": "On metals of V to Ni other than oxides and halides in our tests, it told rightly whether a magnet has a net moment or is an antiferromagnet in 82 of 96, made strong magnets' net moments 14% too large on average, and gave moments to 13 of 22 that have no magnetic order. Its competing phases and elements may have used any of our builds. Put on one zero, their energies agreed within 0.13 meV per atom in nine of ten, but about one magnetic run in fifty ended in another state."}, "notes": ["The moments are spins alone, and a site's is that within a sphere whose radius is about 0.4 of its atom's shortest bond.", "Plain r²SCAN's moments in the antiferromagnetic metals that we tested were about right where the measured ones are large, but 1 to 2 μB too high where those are about 2 μB or less. Plain r²SCAN also gives moments, small or large, to many metals that have no magnetic order.", "Without a U, r²SCAN can turn an insulating sulfide or selenide with moments into a metal, as r²SCAN did GaV₄S₈ in our tests, though most such metals had no gap in HSE06 either."], "caution": "Some of these results are doubtful; see the notes after them.", "structure": {"origin_choice": 2, "cell": {"a": 3.983, "c": 9.545}, "sites": [["Ag", "2a", 0.75, 0.25, 0], ["Mn", "2c", 0.25, 0.25, 0.4551], ["O", "2b", 0.75, 0.25, 0.5], ["Se", "2c", 0.25, 0.25, 0.1873]], "relaxed_in": "r²SCAN", "starting_structure": "a calculated one from the Open Quantum Materials Database"}, "values": {"magnetic_order": "antiferromagnetic", "kind_of_order_is_decided_in_this_method": true, "net_moment_μB_per_formula_unit": 0.0, "site_moments_μB": {"Mn": [3.69, -3.69], "Se": [0.13, -0.13]}, "list_of_orders": [{"order": "the ground state's order (spins opposed in all of the Mn–Mn pairs at 2.98 Å, none at 3.98 Å and all at 9.13 Å)", "energy_meV_per_magnetic_atom": -46}, {"order": "spins opposed in all of the Mn–Mn pairs at 2.98 Å, none at 3.98 Å and none at 9.13 Å", "energy_meV_per_magnetic_atom": -29}, {"order": "spins opposed in none of the Mn–Mn pairs at 2.98 Å, none at 3.98 Å and all at 9.13 Å", "energy_meV_per_magnetic_atom": -21}, {"order": "parallel spins", "energy_meV_per_magnetic_atom": 0}, {"order": "spins opposed in half of the Mn–Mn pairs at 2.98 Å, all at 3.98 Å and half at 9.13 Å", "energy_meV_per_magnetic_atom": 155}]}, "ground_state": {"method": "r²SCAN", "program": "dft", "energy_above_hull_meV_per_atom": 150}, "notes_on_the_results": {"notes": ["By their coarse meshes of k-points, the list's energies can be several meV off.", "Spins are opposed in all of the Mn–Mn pairs at 2.94 Å and in none at 3.98 Å. The spins form alternating (100) layers, 2.0 Å apart. The pairs that O bridges at over 140° are Mn–O–Mn at 3.98 Å (156°), all parallel.", "This is the lowest state found from seven collinear starts. The list's distances and energies, per Mn, are from rougher runs with fewer k-points, on the structure relaxed from parallel spins. With the two compared states relaxed and with the full k-points, this state lies 54 meV per Mn below parallel spins. The list leaves out further states, from +48 up."]}}